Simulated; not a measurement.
{"formula": "Sr2MnFeO6", "space_group": "Fm-3m", "property": "band gap", "method": {"name": "HSE06, without phonons or spin–orbit coupling", "program": "dft", "known_error": "In our tests HSE06 and r²SCAN disagreed on which magnets are half-metals, as on Co₂MnSi and Co₂FeSi, and we have no test of one spin's gap against measurement."}, "notes": ["HSE06 exaggerates a metal's splitting of the spins, and can make a half-metal of one that really has no such gap, or no moments.", "The calculation keeps the crystal's symmetry, so it could miss a gap that needs orbitals or charges to order, or atoms to pair.", "The remaining notes are on the crystal's structure and ground state.", "r²SCAN+U can choose the wrong magnetic order, or give one to a crystal that really has none."], "caution": "Some of these results are doubtful; see the notes after them.", "structure": {"cell": {"a": 7.695}, "sites": [["Sr", "8c", 0.25, 0.25, 0.25], ["Mn", "4a", 0, 0, 0], ["Fe", "4b", 0.5, 0.5, 0.5], ["O", "24e", 0.2482, 0, 0]], "relaxed_in": "r²SCAN+U (U = 1.7 eV on Mn and 2.5 eV on Fe)", "starting_structure": "a calculated one from the Alexandria database"}, "values": {"band_gap_eV": 0.0, "gap_of_one_spin_eV": 2.35, "sizes_of_the_largest_moments_within_atomic_spheres_μB": {"Fe": 3.54, "Mn": 2.87}}, "ground_state": {"method": "r²SCAN+U", "program": "dft", "energy_above_hull_meV_per_atom": 26, "band_gap_eV": 0.0, "magnetic_order": "ferromagnetic"}, "notes_on_the_results": {"notes": ["It is a half-metal in HSE06: the minority spin has a gap of 2.35 eV, with the Fermi level about 0.3 eV above the gap's lower edge.", "In r²SCAN+U it isn't a half-metal.", "HSE06's run for the gap ends with other moments than the ground state's: the net moment per formula unit goes from 7.45 to 7.00 μB.", "The remaining notes are on the crystal's structure and ground state.", "The crystal comes out as a metal with its U, which suits insulators: a U favours moments, and an order of charges or orbitals that would open a gap can be missed."]}, "run_times": {"this_property": ["HSE06 single point with band energies, 2 runs (10 atoms, 5×5×5 k-mesh, bands at 6 k-points, spin-polarised): 29 to 33 s each on 16 vCPUs (AMD EPYC).", "PBEsol+U single point, 6 runs (10 atoms, 3×3×3 k-mesh, spin-polarised): 5 to 6 s each on 4 vCPUs (AMD EPYC), summing to 31 s.", "PBEsol+U search for the lowest filling of the orbitals (10 atoms, 3×3×3 k-mesh, spin-polarised, light settings): 5 s on 4 vCPUs (AMD EPYC).", "Together these used 19 vCPU-minutes."]}}